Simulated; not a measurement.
{"formula": "Y4BiSb2As", "space_group": "P2/m", "property": "Mössbauer parameters", "of": {"nucleus": "121Sb"}, "method": {"name": "r²SCAN+rVV10", "program": "dft", "known_error": "In our tests its isomer shifts missed 16 measured ones by 0.5 mm/s on average, and its quadrupole couplings missed 83 measured ones of various elements, three of them Sb's, by 10% in the median."}, "notes": ["The parameters are for atoms at rest. Velocities are for the γ ray of 37.13 keV. The coupling is eQVzz, for the ground level's tabulated quadrupole moment Q of −543 mb (Stone, IAEA, INDC(NDS)-0833, 2021). A site's number counts its element's sites in the structure's order.", "The isomer shift is against InSb, from the density at the nucleus by a straight line that is fitted to the measured shifts of 16 sites. In our tests that line put InSb itself at +0.47 mm/s, and not at zero. How well it ranks similar crystals hasn't been tested.", "Spin–orbit coupling is left out, which can move the gradients at and beside Bi and Sb. In our tests it moved some heavy elements' by next to nothing, and Bi's in Bi₂Se₃ by over half."], "caution": "Some of these results are doubtful; see the notes after them.", "structure": {"cell": {"a": 7.487, "b": 4.32, "c": 7.507, "beta": 109.39}, "sites": [["Y", "2m", 0.2405, 0, 0.7373], ["Y", "2n", 0.2471, 0.5, 0.2593], ["Bi", "1a", 0, 0, 0], ["Sb", "1e", 0.5, 0.5, 0], ["Sb", "1g", 0.5, 0, 0.5], ["As", "1f", 0, 0.5, 0.5]], "relaxed_in": "r²SCAN+rVV10", "starting_structure": "a calculated one from the Alexandria database"}, "values": {"sites": {"Sb1": {"isomer_shift_mm_per_s": 1.44, "quadrupole_coupling_mm_per_s": -0.36, "Vzz_1e21_V_per_m2": 0.83, "asymmetry": 0.15, "Vzz_axis": "towards a neighbouring Y"}, "Sb2": {"isomer_shift_mm_per_s": 1.5, "quadrupole_coupling_mm_per_s": 0.41, "Vzz_1e21_V_per_m2": -0.94, "asymmetry": 0.26, "Vzz_axis": "at 32° to its shortest bond (to Y)"}}, "mean_isomer_shift_mm_per_s": 1.47}, "ground_state": {"method": "r²SCAN+rVV10", "program": "dft", "energy_above_hull_meV_per_atom": 33, "magnetic_order": "none"}, "notes_on_the_results": {"notes": ["At Sb1, a coarser mesh of k-points changes the quadrupole coupling by 0.04 mm/s.", "At Sb2, a coarser mesh of k-points changes the quadrupole coupling by 0.04 mm/s.", "By Löwdin's projections, Sb1's valence shell holds 1.55 s and 4.02 p electrons, of which the p orbital along the axis of Vzz holds 1.33 electrons, and the two across it 1.34 each on average; Sb2's valence shell holds 1.51 s and 4.00 p electrons, of which the p orbital along the axis of Vzz holds 1.34 electrons, and the two across it 1.33 each on average. These counts move charge from anions to cations, so they compare only between sites with like neighbours, and to about 0.03 electron. In our tests an imbalance of under 0.2 electron followed the gradient poorly. In a few test crystals an s electron was worth about −19 mm/s of shift, and a p electron +1."]}, "run_times": {"this_property": ["r²SCAN+rVV10 single point with electric field gradients, 2 runs (8 atoms): 21 s (864 k-points) and 33 s (1,760 k-points) on 16 vCPUs (AMD EPYC).", "r²SCAN+rVV10 single point (8 atoms, 384 k-points): 17 s on 16 vCPUs (AMD EPYC).", "Together these used 19 vCPU-minutes."]}}